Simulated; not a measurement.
{"subject": "A step of wet etching: the Si–O bond of SiH₃–OSiH₃, attacked in water by water, with 3 further water molecules", "context": "The cluster is a free molecule that stands for one site of hydrogen silsesquioxane, with no lattice to hold it. The etchant is met in rinses and every aqueous bath. Clusters and etchants are crossed systematically, so this needn't be a workable etch, and one step's rate isn't a film's etch rate.", "cluster_smiles": "[SiH3][O:2][SiH3:1]", "etchant_smiles": "[OH2:3]", "numbered_atoms": "1 is the centre, 2 leaves it, and 3 or an atom like it attacks. Protons on N, O, S and halogens are free to move, so the names are of the starting forms.", "total_charge": 0, "method": {"search": "A learned potential (OrbMol-v2), with a correction for the solvent that we fitted to DFT, searched at random for the complexes, intermediates and saddles, with protons passing directly or by way of the other molecules. It kept only paths on which the named etchant breaks the named bond, though a water may bind the centre too, and which leave the cluster's other bonds whole. So an attack by another of the molecules, on another bond or on a capping group may be faster. Most of that search ran on a quicker network that we taught to copy the potential, which then refined the lowest. All structures are closed shells, so no path by way of radicals, or of the solid's own electrons and holes, was searched.", "structures_and_vibrations": "B3LYP-D4 in PySCF, in a C-PCM continuum of water with SMD's radii (but at least 2 Å for metals), then converged the lowest candidates, followed each saddle downhill to both its ends by relaxations in short steps, and gave the vibrations, by differences of its forces. Its basis is def2-SVP on H to F, and def2-TZVP on heavier atoms without the main groups' f functions, with diffuse functions on N, chalcogens and halogens. Every structure, vibration and energy here is from DFT or beyond. ", "energies": "Final energies are single points by PySCF, in the def2-TZVPD basis with density fitting, in SMD's continuum of water at 25 °C, with SMD18's radii for Br and I and at least 2 Å for each metal. Elements past Kr have def2's scalar-relativistic core potentials, and there is no other relativity, no spin–orbit coupling and no counterpoise correction. The second continuum is C-PCM, with 1.2 times the van der Waals radii (1.32 Å for H, and at least 2.4 Å for metals) and no surface tensions. The values in a vacuum are on the same structures. There most ions with two or more negative charges don't bind their last electrons, which only the basis holds in. CCSD(T) is a composite estimate of its basis limit in a vacuum, with ωB97M-V's solvation energy added: Hartree–Fock in quadruple zeta, MP2's correlation extrapolated from triple and quadruple zeta (both by PySCF), and Psi4's DLPNO-CCSD(T) less its local MP2 in triple zeta, with its normal cut-offs, but for a tight one on pairs and looser ones on triples. The bases are jun-cc-pV(n+d)Z for H, B to F and Al to Cl, cc-pwCVnZ for the d block, and aug-cc-pwCVnZ less its highest diffuse shell for the heavier p block, with core potentials from Cu on. The d block's outer cores and the heavier p block's d shells are correlated, and other cores are frozen. On 14 small reactions of ours, the local approximation was 0.014 eV (0.6% of their mean size) from canonical CCSD(T) on average, and at most 0.04 eV (3%), and bound every complex a little too weakly.", "charges_and_bond_orders": "Charges, Wiberg's bond orders (both in intrinsic atomic orbitals) and frontier levels are ωB97M-V's in SMD. Atoms are numbered by their lines in that point's own structure, and angles are in degrees.", "free_energies": "A free energy adds to each method's energy the zero-point and thermal terms of a rigid rotor and harmonic oscillator, with Grimme's free-rotor entropy for soft modes, at 1 mol/L. Each state is the lowest arrangement that was found for it, with no symmetry number or entropy of conformers, so values are for one bond. Changes of conformer and of hydrogen bonds, the moves of protons away from an intermediate's centre or within the reactants' and products' complexes, and a metal's uptake of water are all taken to be fast.", "barriers_and_rates": "The barrier is the largest rise in free energy along the path, from the separate reactants, their complex, or any intermediate that is reached before that rise's top. B3LYP-D4, with estimated thermal terms, judges which minima off the path are so reached. But where such a minimum seemed deep enough to raise the barrier, and its way in lay within about 30 kJ/mol of that top, ωB97M-V at 25 °C settles it for all methods. Every method's barrier is along the path that is lowest by ωB97M-V, which needn't be its own lowest. Rates are Eyring's, with no tunnelling or recrossing. The continuum is that of pure water at 25 °C at every temperature, which is a rough stand-in for a hot or concentrated bath, and its own entropy is counted in the energy. Bringing molecules together costs a gas's entropy here, so a barrier from the separate reactants probably grows too fast with temperature, by roughly 15 kJ/mol in 100 K, and these rates give no reliable activation energy."}, "known_errors": "These calculations missed their check against measurements, in every method. On 31 measured rates of molecules in water, ωB97M-V's barriers are 13 kJ/mol (17%) off on average, which is over a hundredfold in rate. It orders 49 of 53 clearly different pairs of molecules' rates rightly, but its differences are about as far off as the measured ones are large. Against 19 etch rates of Si, Ge and their compounds, each taken as one site's barrier, it's 27 kJ/mol (30%) off, and orders only 16 of 21 clear pairs rightly, so it doesn't predict selectivities. Its 22 activation energies are 30 kJ/mol (51%) too low on average. No molecule tested an oxidation, fluoride's attack on Si, or any bond of Si or Ge but Si–O, and nothing tested HfO₂, ZrO₂, a low-k film or any III–V compound but AlN. For Si–O bonds, ωB97M-V's barriers are 13 kJ/mol (19%) too high on average for four methylsiloxanes with H₃O⁺ and OH⁻, but 30 (30%) too low against six etch rates of silica. In our own tests, three new searches in place of the one, with an earlier and less thorough way of following them up, moved 102 barriers by 4 kJ/mol (6%) on average, 13 of them by over 10, and by at most 26. Converging and vibrating the structures again in a triple-zeta basis on every atom moved 21 smaller cases' barriers by 1.2 kJ/mol (1.4%) on average, and by at most 4. The forces leave out the grid's response. Adding it, on a finer grid, moved 34 structures' free energies by 0.3 kJ/mol on average (0.4% of a typical barrier), and by at most 3.", "separate_reactants": {"about": "The zero of every level is the cluster alone at 1 mol/L, and the etchant together with its waters at 13.8 mol/L, which is pure water's 55.3 shared among such clusters, each in the continuum.", "cluster": {"centre": "Si3", "centre's_charge": 1.05, "centre's_neighbours": [{"atoms": "Si3–O2", "group": "O(Si), which leaves", "length_ang": 1.645, "bond_order": 0.73, "charge": -1.02, "hydrogen_bonds_accepted": 0}, {"atoms": "Si3–H7", "group": "H", "length_ang": 1.48, "bond_order": 0.92, "charge": -0.17, "angle_from_the_leaving_atom": 108}, {"atoms": "Si3–H8", "group": "H", "length_ang": 1.483, "bond_order": 0.91, "charge": -0.18, "angle_from_the_leaving_atom": 110}, {"atoms": "Si3–H9", "group": "H", "length_ang": 1.483, "bond_order": 0.91, "charge": -0.18, "angle_from_the_leaving_atom": 110}], "highest_filled_eV": -10.886, "lowest_empty_eV": 0.977, "imaginary_modes_counted_as_real_per_cm": ["21i"]}, "etchant_with_its_waters": {"molecules": "4 H₂O", "highest_filled_eV": -11.552}}, "mechanism": "associative: the centre takes a new group, and the bond breaks afterwards", "lowest_path_found": [{"point": "the reactants' complex", "molecules": "Si₂H₆O + 4 H₂O", "free_energy_at_25_C_kJ_per_mol": {"ωB97M-V": 25.2, "PBE0-D3(BJ)": 23.5, "r²SCAN-D4": 23.4, "LC-ωPBE-D3(BJ)": 24.2, "CCSD(T)": 27.3, "ωB97M-V in C-PCM": 31.4}, "energy_without_thermal_terms_by_ωB97M-V_kJ_per_mol": -18.1, "centre": "Si3", "centre's_charge": 1.02, "centre's_neighbours": [{"atoms": "Si3–O2", "group": "O(Si), which leaves", "length_ang": 1.657, "bond_order": 0.71, "charge": -1.01, "hydrogen_bonds_accepted": 1}, {"atoms": "Si3–H11", "group": "H", "length_ang": 1.482, "bond_order": 0.91, "charge": -0.18, "angle_from_the_leaving_atom": 110}, {"atoms": "Si3–H12", "group": "H", "length_ang": 1.483, "bond_order": 0.92, "charge": -0.17, "angle_from_the_leaving_atom": 109}, {"atoms": "Si3–H13", "group": "H", "length_ang": 1.479, "bond_order": 0.93, "charge": -0.16, "angle_from_the_leaving_atom": 107}]}, {"point": "saddle 1", "what": "Between the two ends of its descents, Si3–O5 forms, H14 moves from O4 to O6 and H16 moves from O5 to O4.", "unstable_mode_per_cm": "298i", "that_mode_mostly_changes": ["O4–H14", "O6–H14"], "free_energy_at_25_C_kJ_per_mol": {"ωB97M-V": 88.0, "PBE0-D3(BJ)": 78.6, "r²SCAN-D4": 71.9, "LC-ωPBE-D3(BJ)": 83.7, "CCSD(T)": 101.7, "ωB97M-V in C-PCM": 95.3}, "energy_without_thermal_terms_by_ωB97M-V_kJ_per_mol": 42.8, "note": "By ωB97M-V, with the thermal terms, it lies under a neighbouring minimum, and so is no barrier from that side.", "centre": "Si3", "centre's_charge": 1.0, "centre's_neighbours": [{"atoms": "Si3–O2", "group": "O(Si), which leaves", "length_ang": 1.861, "bond_order": 0.45, "charge": -1.03, "hydrogen_bonds_accepted": 1}, {"atoms": "Si3–O5", "group": "OH", "length_ang": 1.847, "bond_order": 0.48, "charge": -0.9, "hydrogen_bonds_accepted": 1, "angle_from_the_leaving_atom": 173}, {"atoms": "Si3–H11", "group": "H", "length_ang": 1.493, "bond_order": 0.88, "charge": -0.23, "angle_from_the_leaving_atom": 89}, {"atoms": "Si3–H12", "group": "H", "length_ang": 1.491, "bond_order": 0.89, "charge": -0.2, "angle_from_the_leaving_atom": 93}, {"atoms": "Si3–H13", "group": "H", "length_ang": 1.486, "bond_order": 0.89, "charge": -0.21, "angle_from_the_leaving_atom": 87}], "other_changing_bonds": [{"atoms": "O4–H14", "length_ang": 1.304, "bond_order": 0.34}, {"atoms": "O4–H16", "length_ang": 1.033, "bond_order": 0.65}, {"atoms": "O5–H16", "length_ang": 1.536, "bond_order": 0.2}, {"atoms": "O6–H14", "length_ang": 1.135, "bond_order": 0.49}]}, {"point": "intermediate 1", "what": "an adduct", "molecules": "Si₂H₇O₂⁻ + H₃O⁺ + 2 H₂O", "free_energy_at_25_C_kJ_per_mol": {"ωB97M-V": 88.2, "PBE0-D3(BJ)": 79.4, "r²SCAN-D4": 73.2, "LC-ωPBE-D3(BJ)": 84.4, "CCSD(T)": 101.6, "ωB97M-V in C-PCM": 96.4}, "energy_without_thermal_terms_by_ωB97M-V_kJ_per_mol": 42.0, "centre": "Si3", "centre's_charge": 1.0, "centre's_neighbours": [{"atoms": "Si3–O2", "group": "O(Si), which leaves", "length_ang": 1.87, "bond_order": 0.44, "charge": -1.03, "hydrogen_bonds_accepted": 1}, {"atoms": "Si3–O7", "group": "OH", "length_ang": 1.838, "bond_order": 0.49, "charge": -0.91, "hydrogen_bonds_accepted": 1, "angle_from_the_leaving_atom": 173}, {"atoms": "Si3–H11", "group": "H", "length_ang": 1.493, "bond_order": 0.88, "charge": -0.23, "angle_from_the_leaving_atom": 89}, {"atoms": "Si3–H12", "group": "H", "length_ang": 1.491, "bond_order": 0.89, "charge": -0.21, "angle_from_the_leaving_atom": 92}, {"atoms": "Si3–H13", "group": "H", "length_ang": 1.486, "bond_order": 0.89, "charge": -0.21, "angle_from_the_leaving_atom": 87}]}, {"point": "saddle 2", "what": "Between the two ends of its descents, Si3–O2 breaks, H15 moves from O4 to O5 and H17 moves from O5 to O2.", "unstable_mode_per_cm": "471i", "that_mode_mostly_changes": ["O5–H15", "O4–H15"], "free_energy_at_25_C_kJ_per_mol": {"ωB97M-V": 87.2, "PBE0-D3(BJ)": 77.7, "r²SCAN-D4": 71.3, "LC-ωPBE-D3(BJ)": 82.6, "CCSD(T)": 101.3, "ωB97M-V in C-PCM": 94.4}, "energy_without_thermal_terms_by_ωB97M-V_kJ_per_mol": 43.4, "note": "By ωB97M-V, with the thermal terms, it lies under a neighbouring minimum, and so is no barrier from that side.", "centre": "Si3", "centre's_charge": 1.0, "centre's_neighbours": [{"atoms": "Si3–O2", "group": "O(Si), which leaves", "length_ang": 1.905, "bond_order": 0.42, "charge": -1.01, "hydrogen_bonds_accepted": 1}, {"atoms": "Si3–O7", "group": "OH", "length_ang": 1.816, "bond_order": 0.51, "charge": -0.92, "hydrogen_bonds_accepted": 1, "angle_from_the_leaving_atom": 173}, {"atoms": "Si3–H11", "group": "H", "length_ang": 1.491, "bond_order": 0.89, "charge": -0.2, "angle_from_the_leaving_atom": 91}, {"atoms": "Si3–H12", "group": "H", "length_ang": 1.492, "bond_order": 0.88, "charge": -0.23, "angle_from_the_leaving_atom": 88}, {"atoms": "Si3–H13", "group": "H", "length_ang": 1.485, "bond_order": 0.89, "charge": -0.21, "angle_from_the_leaving_atom": 86}], "other_changing_bonds": [{"atoms": "O2–H17", "length_ang": 1.53, "bond_order": 0.18}, {"atoms": "O4–H15", "length_ang": 1.165, "bond_order": 0.46}, {"atoms": "O5–H15", "length_ang": 1.26, "bond_order": 0.38}, {"atoms": "O5–H17", "length_ang": 1.029, "bond_order": 0.65}]}, {"point": "the products' complex", "molecules": "2 SiH₄O + 3 H₂O", "free_energy_at_25_C_kJ_per_mol": {"ωB97M-V": 29.5, "PBE0-D3(BJ)": 24.0, "r²SCAN-D4": 23.8, "LC-ωPBE-D3(BJ)": 28.7, "CCSD(T)": 32.4, "ωB97M-V in C-PCM": 30.3}, "energy_without_thermal_terms_by_ωB97M-V_kJ_per_mol": -12.2, "centre": "Si3", "centre's_charge": 1.03, "centre's_neighbours": [{"atoms": "Si3–O2", "group": "OH(Si), which leaves", "length_ang": 4.094, "bond_order": 0, "charge": -0.91, "hydrogen_bonds_accepted": 1}, {"atoms": "Si3–O7", "group": "OH", "length_ang": 1.657, "bond_order": 0.76, "charge": -0.91, "hydrogen_bonds_accepted": 1}, {"atoms": "Si3–H11", "group": "H", "length_ang": 1.48, "bond_order": 0.93, "charge": -0.17}, {"atoms": "Si3–H12", "group": "H", "length_ang": 1.485, "bond_order": 0.91, "charge": -0.19}, {"atoms": "Si3–H13", "group": "H", "length_ang": 1.486, "bond_order": 0.91, "charge": -0.18}]}], "barrier": {"at_25_C_kJ_per_mol": {"ωB97M-V": 88.2, "PBE0-D3(BJ)": 79.4, "r²SCAN-D4": 73.2, "LC-ωPBE-D3(BJ)": 84.4, "CCSD(T)": 101.7, "ωB97M-V in C-PCM": 96.4}, "range_over_the_methods_kJ_per_mol": 28.5, "that_range_as_percent_of_ωB97M-V's_barrier": 32, "by_ωB97M-V_it_runs": "from the separate reactants to intermediate 1", "its_parts_by_ωB97M-V_kJ_per_mol": {"energy_in_a_vacuum": 81.6, "the_continuum": -39.6, "zero_point_energy": 3.3, "thermal_enthalpy": -2.8, "minus_T_times_entropy": 45.7}, "the_same_rise_by_the_structures'_B3LYP-D4_kJ_per_mol": 95.1}, "rates": [{"celsius": 25, "barrier_by_ωB97M-V_kJ_per_mol": 88.2, "log10_of_the_rate_per_second_in_pure_water": {"ωB97M-V": -2.7, "PBE0-D3(BJ)": -1.1, "r²SCAN-D4": 0.0, "LC-ωPBE-D3(BJ)": -2.0, "CCSD(T)": -5.0, "ωB97M-V in C-PCM": -4.1}}, {"celsius": 80, "barrier_by_ωB97M-V_kJ_per_mol": 97.4, "log10_of_the_rate_per_second_in_pure_water": {"ωB97M-V": -1.5, "PBE0-D3(BJ)": -0.2, "r²SCAN-D4": 0.7, "LC-ωPBE-D3(BJ)": -0.9, "CCSD(T)": -3.6, "ωB97M-V in C-PCM": -2.7}}, {"celsius": 160, "barrier_by_ωB97M-V_kJ_per_mol": 111.3, "log10_of_the_rate_per_second_in_pure_water": {"ωB97M-V": -0.5, "PBE0-D3(BJ)": 0.7, "r²SCAN-D4": 1.5, "LC-ωPBE-D3(BJ)": 0.0, "CCSD(T)": -2.1, "ωB97M-V in C-PCM": -1.4}}], "net_reaction": {"about": "That bond's reaction with the neutral reagent, between separate molecules in the continuum with no explicit water, each at 1 mol/L but for water, which is pure. Against eight measured equilibria, ωB97M-V's net reactions are 28 kJ/mol (109%) too favourable for the four in which HF replaces a borate's OH, and 6 (47%) off on average for the rest.", "smiles": "O + [SiH3]O[SiH3] >> O[SiH3] + O[SiH3]", "free_energy_at_25_C_kJ_per_mol": {"ωB97M-V": 6.2, "PBE0-D3(BJ)": 6.6, "r²SCAN-D4": 5.5, "LC-ωPBE-D3(BJ)": 7.9, "CCSD(T)": 8.7, "ωB97M-V in C-PCM": 7.0}, "energy_without_thermal_terms_by_ωB97M-V_kJ_per_mol": 16.9}, "other_saddles_or_held_points": {"about": "These are the structures' own B3LYP-D4 energies, with no thermal terms, above the reactants' complex. None is on the paths above.", "list": [{"between": ["the products' complex", "an adduct"], "is_a_saddle": true, "energy_kJ_per_mol": 79.3, "changing_bonds_ang": ["O–H 1.55", "O–H 1.03", "O–H 1.17", "O–H 1.25"]}]}, "starts_in_the_search": 10838, "series": ["Si–OSiH₃, with OH or H on the centre, in which what changes is the number of H groups on the centre", "Si–OSiH₃, with OSiH₃ or H on the centre, in which what changes is the number of H groups on the centre", "SiH₃–OSiH₃ with each etchant"], "structures_ang": {"the separate cluster": ["Si -0.188 1.116 -1.108", "O 0.311 0.288 0.223", "Si 0.234 -1.075 1.139", "H 0.603 0.690 -2.288", "H -1.626 0.852 -1.357", "H 0.024 2.560 -0.858", "H 0.713 -0.742 2.499", "H -1.166 -1.562 1.203", "H 1.095 -2.128 0.547"], "the reactants' complex": ["Si -1.903 -0.733 -1.307", "O -1.497 -0.336 0.250", "Si -1.324 -1.035 1.742", "O 2.019 0.887 1.612", "O 0.049 2.186 0.166", "O 1.389 1.231 -2.058", "O 2.188 -0.888 -0.483", "H -3.212 -1.429 -1.315", "H -0.864 -1.619 -1.882", "H -1.985 0.526 -2.077", "H -0.203 -2.004 1.713", "H -2.578 -1.734 2.110", "H -1.038 0.049 2.707", "H 1.293 1.425 1.210", "H 0.481 1.947 -0.690", "H 1.689 0.621 2.484", "H -0.642 1.507 0.266", "H 0.835 0.947 -2.801", "H 1.664 0.398 -1.602", "H 2.124 -0.366 0.355", "H 1.514 -1.579 -0.402"], "saddle 1": ["Si 2.744 -1.322 1.224", "O 1.362 -1.114 0.386", "Si 0.906 0.167 -0.885", "O -2.254 1.397 -1.524", "O 0.235 1.346 -2.139", "O -2.634 0.461 0.695", "O -1.054 -1.401 1.485", "H 2.557 -2.399 2.232", "H 3.875 -1.707 0.334", "H 3.154 -0.082 1.946", "H 0.663 1.150 0.212", "H 2.274 0.161 -1.477", "H -0.130 -0.781 -1.368", "H -2.426 0.900 -0.331", "H -2.595 2.306 -1.545", "H -1.260 1.445 -1.803", "H 0.640 2.226 -2.108", "H -1.977 -0.287 0.970", "H -2.549 1.170 1.355", "H -0.127 -1.365 1.109", "H -1.403 -2.271 1.234"], "intermediate 1": ["Si -0.183 -2.774 -1.666", "O -0.457 -1.249 -1.160", "Si -1.033 -0.627 0.507", "O 1.559 2.286 0.195", "O 1.040 0.841 -1.826", "O -0.112 2.353 2.007", "O -1.555 0.199 2.063", "H 0.697 -3.525 -0.725", "H -1.449 -3.547 -1.796", "H 0.483 -2.745 -2.995", "H 0.345 -0.847 1.040", "H -1.991 -1.760 0.659", "H -1.442 0.620 -0.189", "H 0.795 2.288 0.974", "H 1.331 1.665 -0.613", "H 1.866 0.543 -2.239", "H 0.510 0.009 -1.641", "H 2.389 1.962 0.587", "H -0.707 1.524 2.082", "H -1.376 -0.321 2.862", "H -0.711 3.104 1.873"], "saddle 2": ["Si -0.525 -2.563 -1.892", "O 0.023 -1.428 -0.857", "Si -0.808 -0.727 0.707", "O 1.253 2.446 -0.189", "O 1.725 0.401 -1.401", "O -0.004 2.315 2.064", "O -1.413 0.056 2.229", "H -0.573 -3.910 -1.258", "H -1.900 -2.256 -2.380", "H 0.378 -2.636 -3.072", "H -1.612 -1.974 0.860", "H -1.393 0.341 -0.156", "H 0.561 -0.641 1.274", "H 0.709 3.014 -0.759", "H 1.460 1.443 -0.744", "H 2.605 0.078 -1.146", "H 1.065 -0.368 -1.220", "H -0.562 1.490 2.204", "H 0.622 2.334 2.805", "H -2.365 0.236 2.230", "H 0.753 2.347 0.703"], "the products' complex": ["Si -0.947 -0.737 -2.579", "O -0.289 0.526 -1.734", "Si 0.259 -1.966 1.468", "O 2.211 0.276 -0.885", "O -1.566 1.934 0.235", "O 0.144 1.635 2.320", "O 1.241 -0.632 1.513", "H -2.417 -0.618 -2.445", "H -0.486 -2.037 -2.032", "H -0.575 -0.668 -4.016", "H 0.952 -2.972 0.632", "H -1.060 -1.634 0.873", "H 0.040 -2.515 2.831", "H 0.676 0.477 -1.467", "H 2.674 1.117 -0.753", "H -1.128 1.449 -0.507", "H -1.660 2.846 -0.080", "H -0.377 1.546 3.132", "H -0.518 1.798 1.597", "H 0.844 0.217 1.876", "H 1.982 -0.043 0.022"]}, "run_times": ["search by a learned potential (OrbMol-v2) plus a model of solvation, 2 runs (12 to 21 atoms): 287 to 1,547 s each on 16 vCPUs (AMD EPYC).", "convergence of saddles, with the descents to their ends, by B3LYP-D4 in C-PCM water, in PySCF, 5 runs (21 atoms): 285 to 438 s each on 8 vCPUs (AMD EPYC).", "relaxation of the lowest candidates by B3LYP-D4 in C-PCM water, in PySCF, 4 runs (21 atoms): 28 to 348 s each on 8 vCPUs (AMD EPYC, Intel Xeon).", "vibrations by B3LYP-D4 in C-PCM water, in PySCF, 5 runs (21 atoms): 296 to 352 s each on 16 vCPUs (AMD EPYC).", "search by a learned potential (OrbMol-v2) plus a model of solvation, 3 runs (3 to 9 atoms): 10 to 188 s each on 4 vCPUs (AMD EPYC, Intel Xeon).", "relaxation of the lowest candidates by B3LYP-D4 in C-PCM water, in PySCF, 4 runs (3 to 12 atoms): 17 to 133 s each on 4 vCPUs (AMD EPYC).", "vibrations by B3LYP-D4 in C-PCM water, in PySCF, 4 runs (3 to 12 atoms): 7 to 235 s each on 4 vCPUs (AMD EPYC, Intel Xeon).", "def2-TZVPD single points in PySCF, in four functionals in SMD water, and in ωB97M-V also in C-PCM and a vacuum, 9 runs (3 to 21 atoms): 18 to 300 s each on 4 vCPUs (AMD EPYC)."]}